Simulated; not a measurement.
{"formula": "CsHoZnTe3", "space_group": "Cmcm", "property": "lattice thermal conductivity", "of": {"temperature_K": 600}, "method": {"name": "the phonons' Boltzmann equation with three-phonon, four-phonon and isotope scattering, and wave-like tunnelling between branches, on forces from r²SCAN+rVV10", "program": "Our DFT code, phono3py 4.13 and FourPhonon 1.3, with our own scripts for the force constants", "known_error": "In our tests near 300 K, some in PBEsol, crystals that were too anharmonic for this method or had imaginary modes came out at 0.3 to 4 times the measured value."}, "notes": ["An element's sites are numbered in the order in which the structure lists them.", "Wavevectors q are in the reciprocal axes of the conventional cell. After ≡ comes the shortest equivalent one.", "Our tests of these vibrations against measurement had no crystal with a partly filled 4f shell in the core.", "The values leave out spin–orbit coupling.", "The remaining notes are on the crystal's structure and ground state.", "Ho is calculated as trivalent, with its 4f electrons held in the core, so their moment and levels are left out. Its PAW file is pslibrary's, regenerated with an added f projector that was set by agreement with VASP.", "The gap in r²SCAN+rVV10 is typically 20 to 30% too narrow, by our tests.", "With spin–orbit coupling a gap in r²SCAN+rVV10 is usually too narrow, so it needn't be nearer the real one than the gap without.", "The ground state's values with spin–orbit coupling are our DFT code's without it, plus the changes that VASP finds in r²SCAN, since our DFT code can't add it with our PAW files that hold 4f electrons in the core."], "caution": "Some of these results are doubtful; see the notes after them.", "values": {"conductivity_W_per_m_K": null}, "structure": {"cell": {"a": 4.364, "b": 16.744, "c": 11.568}, "sites": [["Cs", "4c", 0, 0.2554, 0.25], ["Ho", "4a", 0, 0, 0], ["Zn", "4c", 0, 0.5402, 0.25], ["Te", "4c", 0, 0.9419, 0.25], ["Te", "8f", 0, 0.3775, 0.5562]], "relaxed_in": "r²SCAN+rVV10", "starting_structure": "a measured one from the Crystallography Open Database"}, "ground_state": {"method": "r²SCAN+rVV10", "program": "our DFT code", "energy_above_hull_meV_per_atom": 0, "magnetic_order_without_4f_moments": "none"}, "notes_on_the_results": {"notes": ["The conductivity isn't settled, since in displacements as large as thermal motion's at 600 K the cubic forces are 31.0% of the harmonic ones, and we trust force constants of the lattice at rest only up to 30%. Its phonons' widths are on average 5.1% of their frequencies. The fitted force constants give no imaginary phonon.", "The solution itself came to 0.59 W/(m K), as a mean over directions. That and the figures below may be far off, and count as no values. In our tests, crystals that were too anharmonic mostly came out at 0.4 to 0.9 times their measured conductivities, but CuI at 4 times. The force constants were fitted to the forces in 118 randomly displaced supercells, with Born charges found by perturbation theory in our DFT code with r²SCAN.", "By direction, the solution came to 0.92 W/(m K) along a, 0.27 along b and 0.59 along c.", "The heat capacity is 1.17 MJ/(m³ K). In displacements as large as classical thermal motion's, the cubic forces are 31% of the harmonic ones. The strongest bonds set that figure, which says little of a loosely held atom. Over all the modes, most of which carry little heat, the phonons' widths are on average 5.1% of their frequencies. Four-phonon collisions make 19% of the scattering of those that carry the heat.", "Half of the heat is carried by phonons below 32 cm⁻¹, and nine tenths below 80, in a spectrum that reaches 197. Half is carried by free paths of over 7.4 nm, in modes that hold 2.3% of the heat capacity. Half is carried by phonons that are faster than 1.3 km/s, and half by those that live longer than 5.5 ps. These medians follow whichever modes still carry the heat, so more scattering can raise them. Those figures are of the mean over directions. In the worst one, half of the heat is carried by modes that hold 0.51% of the heat capacity, and the carriers' velocities have a median component that way of 0.72 km/s, and their lifetimes a median of 7.4 ps. In the best, those are 1.5%, 1.2 km/s and 5.5 ps.", "By frequency, in steps of 20 cm⁻¹ from zero, the shares of the heat are 27, 38, 16, 9, 4 and 2%, with 4% above 120. By branch, counted from the lowest at each wavevector, the first 6 carry 17, 20, 21, 8, 8 and 1%, and the other 30 together 26%.", "These are the 8 modes with the largest shares of the heat on this mesh of 750 wavevectors, each with its number of equivalent wavevectors, its frequency, speed and lifetime, and their joint share: branch 3 at q = (1/15, 0, 0), ×2, 16 cm⁻¹, 3.0 km/s, 44 ps, 4.2%; branch 2 at q = (1/15, 1/5, 1/5), ×8, 17 cm⁻¹, 1.8 km/s, 14 ps, 1.5%; branch 2 at q = (1/15, 0, 1/5), ×4, 16 cm⁻¹, 1.9 km/s, 22 ps, 1.5%; branch 3 at q = (1/15, 1/5, 0), ×4, 18 cm⁻¹, 2.8 km/s, 11 ps, 1.4%; branch 2 at q = (1/15, 0, 0), ×2, 9 cm⁻¹, 1.7 km/s, 43 ps, 1.3%; branch 2 at q = (0, 0, 1/5), ×2, 10 cm⁻¹, 1.7 km/s, 37 ps, 1.3%; branch 4 at q = (2/15, 1/5, 1/5), ×8, 35 cm⁻¹, 2.5 km/s, 7.7 ps, 1.3%; branch 3 at q = (0, 0, 1/5), ×2, 19 cm⁻¹, 2.8 km/s, 14 ps, 1.2%. The modes nearest Γ also stand for the longer waves that the mesh misses, so their shares, and those of the lowest frequencies, depend on the mesh. The four-phonon rates are sampled at random, so the lifetime and share of a mode that is scattered mostly that way can be far off.", "It would be 23% higher without four-phonon scattering, the same with one isotope of each element, and 1% lower by relaxation times, which treat every collision as resisting the flow. Tunnelling between modes gives 18% of it, or 0.10 W/(m K), which is left out of the shares of the heat above. Our own correction for the longest sound waves, which phono3py's mesh samples poorly, gives 8% of the conductivity. In grains of 100 nm, whose walls scatter every phonon, it is 0.53 W/(m K), or 90% as much. That includes 0.10 W/(m K) of tunnelling, which was calculated again with the walls' scattering added to the modes' widths. Of the heat in those grains, tunnelling aside, half is carried below 35 cm⁻¹ and nine tenths below 84, and the lowest three branches carry 52%. With tunnelling, the conductivity within such a grain is 0.80 W/(m K) along a, 0.24 along b and 0.54 along c. Tunnelling isn't calculated again for the mean values without four-phonon scattering and with one isotope of each element, but is held at 0.10 W/(m K).", "By the fitted force constants, the lowest optical mode at Γ is 29 cm⁻¹, with 39% of its kinetic energy on Te (28% on Te2 and 12% on Te1), 31% on Ho and 30% on Cs; and the lowest mode of the waves that double the cell, at the zone-boundary point q = (1, 0, 0) ≡ (0, 1, 0), is 16 cm⁻¹, moving the atoms mostly along c, with 55% of its kinetic energy on Te (30% on Te2 and 25% on Te1) and 32% on Ho. Under 40 cm⁻¹ the fit can be off by tens of cm⁻¹, and can hide a weak instability. A mode can be low because its atoms are heavy, so these shares needn't show which atom is held most loosely.", "At 600 K its phonons are strongly damped. Heat then also shifts their frequencies, which is left out, and can change the value by a third or more. The 4f levels of Ho, which scatter phonons and hold heat in a real crystal, are left out.", "A separate calculation of its harmonic spectrum, by frozen waves, found no imaginary mode at its own wavevectors.", "The remaining notes are on the crystal's structure and ground state.", "The ground state's band edges weren't searched for again with spin–orbit coupling, so its gap with that may be too wide."]}, "run_times": {"this_property": ["Drawing of randomly displaced supercells: 1 s on 4 vCPUs (AMD EPYC).", "Our DFT code, r²SCAN+rVV10 single point, 122 runs: from 8 s (36 atoms, 2×2×2 k-mesh) to 54 s (60 atoms, 12 k-points) on 16 vCPUs, summing to 40 min.", "Our DFT code, r²SCAN DFPT permittivity and Born charges with their ground state (12 atoms, 48 k-points, 768-point k-mesh for the field's response in a reduced basis): 4.5 min on 16 vCPUs (AMD EPYC).", "phono3py and FourPhonon, phonon Boltzmann transport with three-phonon scattering and randomly sampled four-phonon processes, after a fit of force constants to given forces (12 atoms, 750 three-phonon q-points): 3.5 min on 16 vCPUs (AMD EPYC).", "Together these used 13 vCPU-hours."]}}